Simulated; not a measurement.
{"formula": "MoSeS3Cl", "space_group": "P-1", "property": "electric field gradients and quadrupole couplings", "method": {"name": "r²SCAN+rVV10", "program": "dft", "known_error": "In our tests on 74 crystals, 83 quadrupole couplings of various elements lay typically 10% from the measured ones, and within 25% four times in five, though small ones can be far off."}, "notes": ["The gradients are for atoms at rest. Vzz is the tensor's principal value of largest size. A coupling is the size of eQVzz/h, for the isotope's tabulated quadrupole moment Q (Stone, IAEA, INDC(NDS)-0833, 2021). A site's number counts its element's sites in the structure's order.", "The remaining notes are on the crystal's structure and ground state.", "The gap in r²SCAN+rVV10 is typically 20 to 30% too narrow, by our tests."], "values": {"sites": {"Mo": {"Vzz_1e21_V_per_m2": 3.67, "asymmetry": 0.66, "isotope": "95Mo", "quadrupole_coupling_size_MHz": 1.95, "highest_NQR_line_MHz": 0.546}, "Se": {"Vzz_1e21_V_per_m2": 52.2, "asymmetry": 0.0}, "S1": {"Vzz_1e21_V_per_m2": 4.64, "asymmetry": 0.3, "isotope": "33S", "quadrupole_coupling_size_MHz": 7.79, "highest_NQR_line_MHz": 3.95}, "S2": {"Vzz_1e21_V_per_m2": 15.2, "asymmetry": 0.3, "isotope": "33S", "quadrupole_coupling_size_MHz": 25.5, "highest_NQR_line_MHz": 12.9}, "S3": {"Vzz_1e21_V_per_m2": 16.8, "asymmetry": 0.03, "isotope": "33S", "quadrupole_coupling_size_MHz": 28.2, "highest_NQR_line_MHz": 14.1}, "Cl": {"Vzz_1e21_V_per_m2": 18.2, "asymmetry": 0.09, "Vzz_axis": "towards a neighbouring Se", "isotope": "35Cl", "quadrupole_coupling_size_MHz": 36.0, "highest_NQR_line_MHz": 18.0}}}, "structure": {"cell": {"a": 6.158, "b": 7.326, "c": 7.001, "alpha": 112.76, "beta": 100.2, "gamma": 104.76}, "sites": [["Mo", "2i", 0.2237, 0.4991, 0.0001], ["Se", "2i", 0.1327, 0.7115, 0.3394], ["S", "2i", 0.0205, 0.6696, 0.8394], ["S", "2i", 0.4002, 0.2118, 0.9314], ["S", "2i", 0.4654, 0.547, 0.7624], ["Cl", "2i", 0.256, 0.0779, 0.3896]], "relaxed_in": "r²SCAN+rVV10", "starting_structure": "a calculated one from the Open Quantum Materials Database"}, "ground_state": {"method": "r²SCAN+rVV10", "program": "dft", "energy_above_hull_meV_per_atom": 53, "magnetic_order": "none"}, "notes_on_the_results": {"notes": ["By Löwdin's projections, Cl's p orbital along the axis of Vzz holds 1.59 electrons, and the two across it 1.94 each on average. These counts move charge from anions to cations, so they compare only between sites with like neighbours, and to about 0.03 electron. In our tests such counts followed large changes of a gradient, but not always those of about 10%."]}, "run_times": {"this_property": ["r²SCAN+rVV10 single point with electric field gradients (12 atoms, 150 k-points): 18 s on 16 vCPUs (Intel Xeon).", "r²SCAN+rVV10 single point (12 atoms, 150 k-points): 24 s on 16 vCPUs (Intel Xeon).", "Together these used 11 vCPU-minutes."]}}